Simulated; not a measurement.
{"formula": "MgSc2S4", "space_group": "Fd-3m", "property": "Seebeck coefficient against doping and temperature", "of": {"carriers": "holes"}, "method": {"name": "Boltzmann equation at a constant relaxation time, on HSE06's bands with spin–orbit coupling, as our own script fitted them to its levels and r²SCAN's", "program": "The DFT code and BoltzTraP2 26.3.1", "known_error": "In our only tests with gaps over 1 eV in r²SCAN, on three oxides and TiCoSb, whose gaps reach 2.2 eV, it fell short of all 14 measured coefficients, typically by a third."}, "notes": ["BoltzTraP2 interpolated the bands from 38 k-points that symmetry leaves distinct, and misses further points near the edges by about 1 meV.", "Each mass is that of one parabolic band with as many holes and the same conductivity or Seebeck coefficient.", "While one sign of carrier conducts, the coefficient depends on how the relaxation time changes with energy, and not on its length. The second set of values has scattering in proportion to the density of states, which in doped crystals missed measurements by more, nearly always falling short, and sometimes had the wrong sign.", "Doping only moves the Fermi level in the static crystal's bands, which is crude at 10²¹ per cm³. Phonon drag and polarons are left out, and whether the crystal can be so doped or so heated isn't calculated.", "The remaining notes are on the crystal's structure and ground state.", "The gap in r²SCAN is typically 20 to 30% too narrow, by our tests."], "caution": "Some of these results are doubtful; see the notes after them.", "values": {"net_doping_per_cm3": [1e+18, 1e+19, 1e+20, 1e+21], "seebeck_coefficient_microvolt_per_K": {"300 K": [562, 365, 185, 71], "600 K": [677, 479, 287, 125], "900 K": [738, 539, 344, 163]}, "seebeck_coefficient_with_scattering_by_density_of_states_microvolt_per_K": {"300 K": [493, 297, 123, 37], "600 K": [599, 402, 213, 72], "900 K": [663, 465, 271, 106]}, "conductivity_over_relaxation_time_1e18_per_ohm_m_s": {"300 K": [0.025, 0.25, 2.4, 23], "600 K": [0.023, 0.23, 2.3, 22], "900 K": [0.022, 0.22, 2.2, 21]}, "fermi_level_below_the_valence_band_top_eV": {"300 K": [-0.1, -0.04, 0.03, 0.18], "600 K": [-0.27, -0.15, -0.02, 0.16], "900 K": [-0.46, -0.28, -0.1, 0.13]}, "conductivity_mass_in_electron_masses": {"300 K": [1.1, 1.1, 1.2, 1.2], "600 K": [1.2, 1.2, 1.2, 1.3], "900 K": [1.3, 1.3, 1.3, 1.4]}, "seebeck_mass_in_electron_masses": {"300 K": [1.7, 1.7, 1.8, 2.4], "600 K": [2.1, 2.1, 2.1, 2.4], "900 K": [2.2, 2.2, 2.2, 2.3]}, "highest_power_factor_over_relaxation_time_1e10_W_per_m_K2_s": {"300 K": 12, "600 K": 35, "900 K": 55}, "doping_at_that_power_factor_per_cm3": {"300 K": 7e+20, "600 K": 1e+21, "900 K": 1e+21}, "seebeck_coefficient_at_that_power_factor_microvolt_per_K": {"300 K": 83, "600 K": 125, "900 K": 163}, "with_a_coefficient_of_at_least_100_microvolt_per_K": {"highest_power_factor_over_relaxation_time_1e10_W_per_m_K2_s": {"300 K": 11}, "doping_at_that_power_factor_per_cm3": {"300 K": 5e+20}, "seebeck_coefficient_at_that_power_factor_microvolt_per_K": {"300 K": 101}}, "gap_of_these_bands_eV": 2.59}, "structure": {"origin_choice": 2, "cell": {"a": 10.663}, "sites": [["Mg", "8a", 0.125, 0.125, 0.125], ["Sc", "16d", 0.5, 0.5, 0.5], ["S", "32e", 0.2577, 0.2577, 0.2577]], "relaxed_in": "r²SCAN", "starting_structure": "a measured one from the Crystallography Open Database"}, "ground_state": {"method": "r²SCAN", "program": "dft", "energy_above_hull_meV_per_atom": 0, "magnetic_order": "none"}, "notes_on_the_results": {"notes": ["The bands are r²SCAN's, corrected by a fit to HSE06's own levels at 33 k-points. Near the edges the fit misses a point that is left out of it by about 1 meV, on average.", "The bands have a gap of 2.59 eV, against a gap of 1.96 eV in r²SCAN with spin–orbit coupling.", "Within 0.3 eV of their top, the valence bands have maxima at Γ (one valley, shared by 2 bands) and at Γ (one valley, 0.10 eV lower).", "The highest power factor is sought among the dopings of 10¹⁷ to 10²¹ per cm³ that give the coefficient the carriers' own sign, and leave the Fermi level within 0.5 eV of the gap. At 600 and 900 K it is still rising at one of those limits. At 300 K its coefficient is under 100 μV/K in size, so the carriers' own conduction of heat would leave a poor thermoelectric."]}, "run_times": {"this_property": ["r²SCAN+SOC single point with band energies, 3 runs (14 atoms, 3×3×3 k-mesh): from 7 s (bands at 10 k-points) to 17 s (bands at 50 k-points) on 16 vCPUs (AMD EPYC), summing to 31 s.", "r²SCAN+SOC single point with band energies (14 atoms, 3×3×3 k-mesh, bands at 3 k-points): 12 s on 4 vCPUs (AMD EPYC).", "Gaussian-process model of a hybrid's correction to the bands, 3 runs: 1 s each on 4 vCPUs (Intel Xeon), summing to 3 s.", "HSE06+SOC single point with band energies, 2 runs (14 atoms, 16 k-points, light settings): 87 s (bands at 12 k-points) and 2.3 min (bands at 18 k-points) on 16 vCPUs (AMD EPYC).", "BoltzTraP2, band interpolation and Boltzmann transport (14 atoms, 10 bands, 38 irreducible k-points): 3 s on 4 vCPUs (Intel Xeon).", "BoltzTraP2, band interpolation and search for valleys (14 atoms, 10 bands, 38 irreducible k-points): 2 s on 4 vCPUs (Intel Xeon).", "Together these used 70 vCPU-minutes."]}}